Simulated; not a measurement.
{"formula": "Pd5In2Sb", "space_group": "I4/mmm", "property": "Mössbauer parameters", "of": {"nucleus": "121Sb"}, "method": {"name": "r²SCAN", "program": "dft", "known_error": "In our tests its isomer shifts missed 16 measured ones by 0.5 mm/s on average, and its quadrupole couplings missed 83 measured ones of various elements, three of them Sb's, by 10% in the median."}, "notes": ["The parameters are for atoms at rest. Velocities are for the γ ray of 37.13 keV. The coupling is eQVzz, for the ground level's tabulated quadrupole moment Q of −543 mb (Stone, IAEA, INDC(NDS)-0833, 2021).", "The isomer shift is against InSb, from the density at the nucleus by a straight line that is fitted to the measured shifts of 16 sites. In our tests that line put InSb itself at +0.47 mm/s, and not at zero. How well it ranks similar crystals hasn't been tested.", "Spin–orbit coupling is left out, which can move the gradients at and beside In and Sb. In our tests it moved some heavy elements' by next to nothing, and Bi's in Bi₂Se₃ by over half."], "values": {"sites": {"Sb": {"isomer_shift_mm_per_s": 0.14, "quadrupole_coupling_mm_per_s": -2.5, "Vzz_1e21_V_per_m2": 5.71, "asymmetry": 0, "Vzz_axis": "along c"}}}, "structure": {"cell": {"a": 4.655, "c": 12.55}, "sites": [["Pd", "2a", 0, 0, 0], ["Pd", "8g", 0, 0.5, 0.124], ["In", "4e", 0, 0, 0.2392], ["Sb", "2b", 0, 0, 0.5]], "relaxed_in": "r²SCAN", "starting_structure": "a calculated one from the Alexandria database"}, "ground_state": {"method": "r²SCAN", "program": "dft", "energy_above_hull_meV_per_atom": 83, "magnetic_order": "none"}, "notes_on_the_results": {"notes": ["By Löwdin's projections, Sb's valence shell holds 1.59 s and 3.25 p electrons, of which the p orbital along the axis of Vzz holds 1.00 electrons, and the two across it 1.13 each on average. These counts move charge from anions to cations, so they compare only between sites with like neighbours, and to about 0.03 electron. In our tests an imbalance of under 0.2 electron followed the gradient poorly. In a few test crystals an s electron was worth about −19 mm/s of shift, and a p electron +1."]}, "run_times": {"this_property": ["r²SCAN single point with electric field gradients (8 atoms, 3,087 k-points): 9 s on 16 vCPUs (AMD EPYC).", "r²SCAN single point with electric field gradients (8 atoms, 1,600 k-points): 14 s on 4 vCPUs (AMD EPYC).", "r²SCAN single point (8 atoms, 800 k-points): 13 s on 4 vCPUs (AMD EPYC).", "Together these used 4.2 vCPU-minutes."]}}